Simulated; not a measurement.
{"formula": "CsRb3Tl2F6", "space_group": "C2/m", "property": "relaxed structure and formation energy", "method": {"name": "r²SCAN", "program": "our DFT code", "known_error": "On oxides and halides in our tests, it missed measured formation enthalpies by 0.07 eV per atom and volumes by 1% on average. Its competing phases and elements may have used any of our builds. Put on one zero, their energies agreed within 0.13 meV per atom in nine of ten, but about one magnetic run in fifty ended in another state."}, "notes": ["A learned potential took the relaxation's first steps, and DFT finished it. No distortion of lower symmetry was looked for, except any that an order of spins or orbitals brings, so the crystal may be unstable against one.", "The values with spin–orbit coupling rest on a further run, with no atom moved. All the others leave it out. In our tests on six compounds, our DFT code and VASP differed by 0.01 eV per atom on average in the coupling's effect on the formation energy.", "The hull is built from a list of measured and predicted phases of these elements, in the same method. Most of those were relaxed by a learned potential and then loosely by DFT, which in a few left the potential's cell as it was.", "Without spin–orbit coupling, which lowers free atoms of Tl, Pb, Bi and Po, the cohesive energy is too high.", "A label such as Rb1 counts that element's sites, in the structure's order.", "The formation energy is relative to bcc Cs, bcc Rb, hcp Tl and F₂ molecules.", "Our list of phases has no other structure of this formula, so none was compared.", "Without spin–orbit coupling, the gap in r²SCAN of a halide of Tl or Pb is typically about 10% too narrow.", "With spin–orbit coupling a gap in r²SCAN is usually too narrow, so it needn't be nearer the real one than the gap without."], "values": {"formation_energy_eV_per_atom": -2.514, "energy_above_hull_meV_per_atom": 26, "cohesive_energy_eV_per_atom": 3.54, "band_gap_eV": 4.46, "gap_is_direct": false, "least_direct_gap_eV": 4.59, "density_g_per_cm3": 5.5, "volume_Å3_per_atom": 22.95, "magnetic_order": "none", "formation_energy_with_spin_orbit_eV_per_atom": -2.483, "band_gap_with_spin_orbit_eV": 4.28, "least_direct_gap_with_spin_orbit_eV": 4.32, "dimensions_of_bonding": 3, "is_polar": false, "nearest_neighbours_Å": {"Tl–F": 2.66, "Rb–F": 2.73, "Cs–F": 2.93}, "neighbours": {"Cs": "6 F (4 at 2.93 and 2 at 2.96 Å) [CsF₆ octahedron, angles 86 to 94°]", "Rb1 and Rb2": "6 F at 2.73 to 2.98 Å [RbF₆ octahedron, angles 87 to 93°]", "Tl": "6 F (1 at 2.66, 4 at 2.83 and 1 at 2.99 Å) [TlF₆ octahedron, uneven bonds]", "F1": "3 Rb (1 at 2.73 and 2 at 2.86 Å), 2 Tl at 2.83 Å and 1 Cs at 2.96 Å", "F2": "3 Tl (1 at 2.66 and 2 at 2.83 Å) and 3 Rb (2 at 2.84 and 1 at 2.98 Å)", "F3": "3 Rb (2 at 2.75 and 1 at 2.79 Å), 2 Cs at 2.93 Å and 1 Tl at 2.99 Å"}, "shortest_distances_of_other_pairs_Å": {"Tl–Tl": 3.92, "Rb–Tl": 3.98}, "lowest_mixture_of_other_formulas": [{"formula": "RbF", "space_group": "Fm-3m", "share_of_atoms": 0.5, "formation_energy_eV_per_atom": -2.87, "structure_is_from": "the Materials Project"}, {"formula": "TlF", "space_group": "Pbcm", "share_of_atoms": 0.278, "formation_energy_eV_per_atom": -1.882, "structure_is_from": "the Materials Project"}, {"formula": "Cs3TlF4", "space_group": "R3m", "share_of_atoms": 0.222, "formation_energy_eV_per_atom": -2.619, "structure_is_by_analogy": true}], "energy_above_that_mixture_meV_per_atom": 26}, "structure": {"cell": {"a": 17.591, "b": 4.003, "c": 8.047, "beta": 103.52}, "sites": [["Cs", "2a", 0, 0, 0], ["Rb", "2c", 0, 0, 0.5], ["Rb", "4i", 0.3327, 0, 0.167], ["Tl", "4i", 0.3298, 0, 0.6636], ["F", "4i", 0.1728, 0, 0.0899], ["F", "4i", 0.1741, 0, 0.5862], ["F", "4i", 0.4956, 0, 0.2631]], "relaxed_in": "r²SCAN", "before_relaxation": {"source": "a calculated one from the Alexandria database", "space_group": "C2/m", "cell": {"a": 17.923, "b": 4.075, "c": 8.191, "beta": 103.52}, "sites": [["Cs", "2a", 0, 0, 0], ["Rb", "2c", 0, 0, 0.5], ["Rb", "4i", 0.3323, 0, 0.1677], ["Tl", "4i", 0.3293, 0, 0.6641], ["F", "4i", 0.1723, 0, 0.0893], ["F", "4i", 0.1737, 0, 0.5853], ["F", "4i", 0.4953, 0, 0.2617]]}}, "notes_on_the_results": {"notes": ["Through its 6 F, Tl shares edges with 4 Tl. That count leaves out Cs and Rb.", "No moments survive from a start with parallel spins.", "The band gap is indirect, from a point near k = (0.3, 0.44, 0.47) to the zone-boundary point k = (1, 0, −0.5). The least direct gap lies at a point near k = (0.05, 0.49, −0.38). Here k is in the reciprocal axes of the conventional cell."]}, "run_times": {"relaxation_and_ground_state": ["The learned potential PET-MAD, first guess at the structure, which DFT may not use (12 atoms): 9 s on 4 vCPUs (AMD EPYC).", "Our DFT code, r²SCAN single point, 3 runs (12 atoms): from 9 s (24 k-points) to 19 s (36 k-points, spin-polarised) on 4 vCPUs (Intel Xeon), summing to 46 s.", "Our DFT code, r²SCAN relaxation (12 atoms, 36 k-points, 7 steps): 22 s on 4 vCPUs (Intel Xeon).", "Our DFT code, r²SCAN single point with band energies (12 atoms, 36 k-points, bands at 87 k-points): 11 s on 16 vCPUs (Intel Xeon).", "Our DFT code, r²SCAN single point with band energies, 2 runs (12 atoms, 36 k-points): 12 s (bands at 30 k-points) and 29 s (bands at 55 k-points) on 4 vCPUs (Intel Xeon).", "Our DFT code, r²SCAN+SOC single point with band energies, 2 runs (12 atoms, 24 k-points): 14 s (bands at 13 k-points) and 23 s (with a search for the band edges over many further k-points) on 16 vCPUs (Intel Xeon).", "Together these used 21 vCPU-minutes."]}}